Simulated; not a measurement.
{"formula": "CaPtO3", "space_group": "Cmcm", "property": "relaxed structure and ground state", "method": {"name": "r²SCAN+D3", "program": "dft", "in_general": "The crystal is relaxed with density functional theory in a plane-wave PAW code, using r²SCAN+D3, with spin. That is r²SCAN, a meta-GGA functional, with the D3(BJ) correction for dispersion forces. DFT starts from a learned potential's guess (PET-MAD or PET-OMat) where that lies near the starting structure, and from the starting structure too where the guess goes far. A few collinear magnetic orders are tried wherever a moment survives, and the relaxation keeps the starting symmetry unless such an order lowers it. All this is at 0 K, for perfectly ordered crystals, without zero-point energy, spin–orbit coupling or a Hubbard U. D3 adds an attraction between pairs of atoms, whose strength goes by their elements and their numbers of neighbours. It is used with Becke–Johnson damping and without its three-body term. D4 has one, but its pair terms differ too, since they depend on charges and have other fitted numbers. In the binding between layers, chains or molecules, that difference outweighed the triples in about half of 38 crystals that we compared. For some elements the pairs' strength can change abruptly with the number of neighbours, which put steps of up to 75 meV per atom in the energies of their measured crystals as we scaled the cells. Such steps turned up with Cr, Mn, Fe, Co, Ni, Ge, Mo, Tc, Ru, Pd, In, Sn, W, Re, Tl and Pb, though seldom with some of them."}, "structure": {"cell": {"a": 3.132, "b": 9.842, "c": 7.327}, "sites": [["Ca", "4c", 0, 0.249, 0.25], ["Pt", "4a", 0, 0, 0], ["O", "4c", 0, 0.9166, 0.25], ["O", "8f", 0, 0.3715, 0.5475]], "relaxed_in": "r²SCAN+D3", "starting_structure": "a measured one from the Crystallography Open Database", "before_relaxation": {"space_group": "Cmcm", "cell": {"a": 3.126, "b": 9.92, "c": 7.351}, "sites": [["Ca", "4c", 0, 0.25, 0.25], ["Pt", "4a", 0, 0, 0], ["O", "4c", 0, 0.9253, 0.25], ["O", "8f", 0, 0.377, 0.5451]]}}, "values": {"volume_Å3_per_atom": 11.29, "density_g_per_cm3": 8.33, "formation_energy_eV_per_atom": -1.831, "band_gap_eV": 1.69, "least_direct_gap_eV": 1.79, "magnetic_order": "none"}, "measured": ["Measured at an unlisted temperature: a = 3.126 Å, b = 9.920 Å and c = 7.351 Å (Ohgushi et al., Physics and Chemistry of Minerals, 2008; COD 9010961). That crystal was made under high pressure. The relaxed volume is 0.9% smaller. In the measured cell, the relaxed fractional coordinates put every atom within 0.09 Å of its measured place."], "notes_on_the_results": {"notes": ["Relaxed CaPtO₃: space group Cmcm, 10 atoms in the primitive cell, 11.29 Å³ per atom, 8.33 g/cm³", "Neighbours: Ca has 8 O (2 at 2.27, 4 at 2.46 and 2 at 2.49 Å) [1 more O at 3.27 Å]. Pt has 6 O (2 at 2.01 and 4 at 2.04 Å) [PtO₆ octahedron, angles 80 to 100°]. O1 has 2 Pt at 2.01 Å (132° apart) and 2 Ca at 2.27 Å. O2 has 2 Pt at 2.04 Å (100° apart) and 3 Ca (2 at 2.46 and 1 at 2.49 Å). The shortest Ca–Pt distance is 3.06 Å, Ca–Ca 3.13 Å and Pt–Pt 3.13 Å.", "Formation energy: −1.831 eV per atom, from fcc Ca (space group Fm-3m), fcc Pt (space group Fm-3m) and O₂ molecules.", "Magnetism: no moments survive from a start with parallel spins.", "Band gap (r²SCAN+D3): 1.69 eV, indirect, from a point near k = (0.45, 1, 0) to a point near k = (0.34, 1, 0.3). The least direct gap is 1.79 eV, at a point near k = (0.37, 1, 0). Here k is in the reciprocal axes of the conventional cell."]}, "run_times": {"this_calculation": ["r²SCAN+D3 single point, 2 runs (10 atoms): 7 s (96 k-points, spin-polarised) and 9 s (400 k-points) on 4 vCPUs (AMD EPYC).", "r²SCAN+D3 relaxation (10 atoms, 96 k-points, 6 steps): 7 s on 4 vCPUs (AMD EPYC).", "r²SCAN+D3 single point with band energies, 2 runs (10 atoms, 96 k-points): 5 s (bands at 31 k-points) and 10 s (bands at 101 k-points) on 4 vCPUs (AMD EPYC).", "s-dftd3, D3 dispersion energies at several volumes (10 atoms): 2 s on 4 vCPUs (AMD EPYC).", "Together these used 2.7 vCPU-minutes."]}}